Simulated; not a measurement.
{"formula": "CoCrO4H2", "space_group": "P-3m1", "property": "band gap", "method": {"name": "HSE06, without phonons or spin–orbit coupling", "program": "dft", "known_error": "In our tests on 44 magnetic insulators of 3d metals, HSE06 missed the measured gap, mostly an edge of absorption, by 0.7 eV on average, and was usually too wide."}, "notes": ["Whether the gap is direct is judged in the zone of the magnetic cell, which is 4 times as large as the crystal's primitive cell and folds its bands.", "If this gap lies between the filled and the empty d levels of Co, HSE06 may overstate it, since in pyrite it sets such levels over 1 eV farther apart than GW does (Zhang and Jiang, 2021, Front. Chem. 9, 747972).", "Excitations within a partly filled d shell can absorb light far below this gap.", "The remaining notes are on the crystal's structure and ground state.", "r²SCAN+U can choose the wrong magnetic order, or give one to a crystal that really has none."], "caution": "The crystal's structure or ground state is in some doubt; see the notes after the results.", "structure": {"cell": {"a": 2.911, "c": 8.741}, "sites": [["Co", "1a", 0, 0, 0], ["Cr", "1b", 0, 0, 0.5], ["O", "2d", "1/3", "2/3", 0.1071], ["O", "2d", "1/3", "2/3", 0.3815], ["H", "2d", "1/3", "2/3", 0.2431]], "relaxed_in": "r²SCAN+U (U = 2.3 eV on Co and 1 eV on Cr)", "starting_structure": "a calculated one from the Open Quantum Materials Database"}, "values": {"band_gap_eV": 3.74, "gap_type": "indirect", "least_direct_gap_eV": 3.77, "sizes_of_the_largest_moments_within_atomic_spheres_μB": {"Cr": 2.43}}, "ground_state": {"method": "r²SCAN+U", "program": "dft", "energy_above_hull_meV_per_atom": 24, "band_gap_eV": 2.24, "magnetic_order": "antiferromagnetic"}, "notes_on_the_results": {"notes": ["The remaining notes are on the crystal's structure and ground state.", "A non-collinear magnetic order, of which none was calculated, is likely to be lower.", "In its magnetic order, a distortion strains the crystal by up to 0.2% and shifts atoms by up to 0.02 Å, which is averaged out in the structure that is given."]}, "run_times": {"this_property": ["HSE06 single point with band energies (32 atoms, 24 k-points, bands at 8 k-points, spin-polarised): 93 s on 16 vCPUs (Intel Xeon)."]}}